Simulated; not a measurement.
{"material": "amorphous Al₆₉Si₂₃Ca₈ oxide", "nominal_atomic_percent": {"Al": 26.8, "Ca": 3.11, "O": 61.17, "Si": 8.93}, "how_its_cells_were_made": "The learned potential PET-MAD-S 1.6 cooled 6 melts of about 100 atoms (starting temperature 3500 to 4000 K) at 77 to 89 K/ps, with its pressure corrected to DFT's, to 45% of their starting temperature, and then to 300 K in a few ps. VASP, in r²SCAN+rVV10 without spin, then relaxed each glass's atoms and volume at 0 K. Springs kept the hot anions from pairing. So fast a quench leaves more disorder than a real glass has, and the composition may really crystallise or unmix.", "cell": "Number 4 of 6. One cell's values scatter about the glass's.", "atoms_in_the_cell": {"Al": 26, "Ca": 3, "O": 60, "Si": 9}, "structure": {"method": "A learned potential's quench, last relaxed in r²SCAN+rVV10 by our DFT code.", "cubic_cell_side_angstrom": 10.569, "positions_angstrom": {"Al": [[2.86, 10.43, 6.93], [10.35, 7.79, 7.17], [9.16, 4.79, 7.82], [8.13, 1.19, 1.15], [6.17, 8.75, 8.77], [4.42, 9.47, 4.4], [9.63, 10.5, 3.53], [6.96, 3.18, 7.29], [5.39, 4.08, 4.67], [8.42, 5.26, 1.66], [9.59, 7.38, 9.71], [3.48, 6.64, 3.01], [8.81, 7.54, 4.1], [3.34, 2.83, 3.0], [6.19, 6.94, 3.47], [8.1, 8.68, 1.53], [3.92, 2.47, 6.35], [0.71, 6.9, 4.83], [8.57, 0.46, 6.73], [0.25, 6.94, 1.66], [0.86, 0.88, 5.35], [0.55, 10.34, 8.36], [3.03, 7.4, 6.1], [2.49, 0.4, 10.11], [1.28, 4.66, 1.87], [10.06, 2.08, 9.36]], "Ca": [[5.33, 10.35, 0.99], [4.38, 3.77, 10.1], [8.63, 2.63, 4.67]], "O": [[6.53, 7.68, 1.59], [6.46, 1.68, 1.57], [7.44, 4.85, 8.42], [2.43, 10.01, 8.62], [10.3, 8.76, 8.68], [5.04, 5.6, 3.84], [1.89, 6.31, 2.04], [0.16, 5.21, 4.85], [9.71, 0.94, 8.01], [8.47, 5.9, 10.56], [0.93, 1.11, 9.68], [2.02, 4.02, 3.35], [4.42, 0.96, 7.33], [7.37, 1.64, 6.52], [8.86, 2.15, 10.52], [10.15, 5.09, 1.9], [6.16, 10.47, 9.07], [9.58, 0.49, 5.21], [4.11, 2.84, 4.54], [3.44, 9.11, 5.86], [3.83, 6.09, 6.92], [3.55, 3.47, 7.92], [4.09, 1.23, 10.0], [8.58, 3.82, 6.57], [7.61, 10.11, 0.78], [7.98, 9.39, 6.77], [9.71, 7.63, 5.58], [5.75, 5.91, 10.09], [2.26, 4.18, 5.99], [0.94, 10.54, 3.55], [0.43, 2.57, 4.89], [6.01, 2.57, 8.79], [8.57, 9.11, 3.2], [3.65, 10.52, 3.24], [9.03, 1.27, 2.65], [4.23, 6.44, 1.41], [2.53, 1.32, 5.9], [2.51, 6.89, 4.47], [4.59, 3.4, 1.9], [5.95, 9.93, 5.04], [7.08, 4.22, 1.33], [2.28, 1.79, 2.13], [0.99, 10.18, 6.63], [7.94, 6.29, 3.06], [10.36, 3.92, 8.96], [1.35, 7.32, 6.57], [5.72, 8.28, 7.17], [6.66, 3.33, 3.7], [10.5, 7.46, 3.31], [0.45, 6.35, 10.34], [2.31, 10.05, 1.05], [1.94, 5.36, 8.5], [5.55, 3.66, 6.33], [9.67, 6.42, 8.09], [7.08, 7.62, 4.91], [4.68, 8.02, 3.45], [9.59, 8.03, 0.84], [5.04, 8.41, 10.16], [1.74, 4.09, 0.26], [7.53, 7.63, 9.2]], "Si": [[0.95, 4.94, 9.68], [1.17, 3.99, 4.82], [6.21, 3.16, 2.14], [2.93, 4.84, 7.34], [6.68, 8.84, 5.99], [7.25, 6.02, 9.5], [5.23, 1.16, 8.74], [5.32, 7.15, 0.55], [2.23, 0.23, 2.49]]}}, "density": {"method": "The volume that VASP's r²SCAN+rVV10 gave after the learned potential's quench.", "known_error": "It was 4% from the measured density (root mean square) in 45 oxide glasses and dense films.", "g_per_cm3": 2.86}, "thermal_conductivity": {"method": "Calculated by the harmonic theory of Allen and Feldman, in r²SCAN+rVV10 without spin, by our plane-wave PAW DFT code. That relaxed the cell's atoms again at its volume, to 0.003 eV/Å, and found its force constants by perturbation theory, at 500 eV and Γ. They were interpolated to 4×4×4 wavevectors, with the long-ranged forces of the Born charges. A mode's diffusivity sums its couplings to the others by the heat flux, and we gave that sum's delta function a Gaussian's standard deviation of 1.5 meV, which is four spacings of the lower half of the modes. The modes have Bose–Einstein statistics, and the structure is frozen at every temperature. Anharmonicity, the long free paths of sound waves, any electrons' heat and a film's interfaces are left out.", "known_error": "It usually reads low, and it failed its check on films. For about 55 bulk oxide glasses at room temperature, it gave a median 0.8 of the measured value, and 0.65 to 1.1 for eight in ten. About a quarter of those were measured as diffusivities, which we multiplied by our own heat capacities. For 19 oxide and nitride films the median was 0.8 too, but that range was 0.5 to 1.6, and it predicted the changes between one laboratory's films no better than assuming none. In–Zn and In–Ga–Zn oxides read 0.45 to 0.75, and no oxide of Hf or Zr could be checked. Other temperatures are nearly unchecked, and the cold values can be much lower still, as Si₃N₄'s was at 100 K.", "at_300_k_w_per_m_k": 1.15, "along_x_y_and_z_at_300_k_w_per_m_k": [1.19, 1.01, 1.23], "by_temperature_w_per_m_k": {"100 K": 0.488, "150 K": 0.733, "200 K": 0.915, "250 K": 1.05, "300 K": 1.15, "400 K": 1.27, "500 K": 1.35, "600 K": 1.4}}, "dielectric_response": {"method": "Perturbation theory in r²SCAN+rVV10 by our DFT code, on a shifted 2×2×2 mesh, with the ions' part from the harmonic modes at Γ. One soft mode can dominate that part in a cell.", "known_error": "These weren't themselves checked against measurements. In 356 oxide cells both constants were a median 2% above those of a method in VASP, whose static constant erred by about 25% against measured oxides. That one was 1.6 to 1.8 times too high for five of nine films with much La or Zr, and only 0.4 to 0.6 of the four highest measured constants, those of Nb₂O₅, SrTa₂O₆, LaLuO₃ and a bismuth borate.", "electronic_dielectric_constant": 2.63, "static_dielectric_constant": 6.82, "mean_born_charges_e": {"Al": 2.7, "Ca": 2.41, "O": -1.75, "Si": 3.08}}, "run_times": ["r²SCAN+rVV10 relaxation, perturbation theory with a field and Allen–Feldman sums in our DFT code (98 atoms): 330 s on 16 vCPUs (AMD EPYC)."]}